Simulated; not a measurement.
{"formula": "CoAl6Ge2", "space_group": "P-62m", "property": "relaxed structure and formation energy", "method": {"name": "r²SCAN", "program": "dft", "known_error": "On alloys and other crystals with few anions or none in our tests, it missed measured formation enthalpies by 0.05 eV per atom and volumes by 1.5% on average. Its competing phases and elements may have used one too. Put on one zero, their energies agreed within 0.13 meV per atom in nine of ten, but about one magnetic run in fifty ended in another state."}, "notes": ["A learned potential took the relaxation's first steps, and DFT finished it. No distortion of lower symmetry was looked for, except any that an order of spins or orbitals brings, so the crystal may be unstable against one.", "The hull is built from a list of measured and predicted phases of these elements, in the same method. Most of those were relaxed by a learned potential and then loosely by DFT, which in a few left the potential's cell as it was.", "In our tests the cohesive energies of 22 transition metals missed by 0.4 eV per atom on average, and a compound carries its elements' errors in proportion.", "The states at the Fermi level are averaged over about 0.1 eV.", "A label such as Al1 counts that element's sites, in the structure's order.", "The formation energy is relative to ferromagnetic fcc Co (lower in r²SCAN than its usual form), fcc Al and diamond Ge.", "Our list of phases has no other structure of this formula, so none was compared.", "r²SCAN puts the magnetic metals Cr, Fe and Co too low in energy beside many of their compounds, so one that has been made can seem unstable, most of all where that element is among its competing phases. In our tests, the formation energies of CoSb, Co₂P, Zr₂Co, HfCo₂, FeGe, FeSi and Cr₃Si lay about 0.1 to 0.2 eV per atom above measured ones, but those of Pt's alloys with Cr or Fe (CrPt₃, FePt, FePt₃ and Fe₃Pt) lay about as far below."], "values": {"formation_energy_eV_per_atom": -0.108, "energy_above_hull_meV_per_atom": 65, "cohesive_energy_eV_per_atom": 3.89, "band_gap_eV": 0.0, "states_at_fermi_level_per_eV_per_atom": 0.17, "unenhanced_sommerfeld_coefficient_mJ_per_K2_per_mol_of_atoms": 0.4, "density_g_per_cm3": 4.29, "volume_Å3_per_atom": 15.75, "magnetic_order": "none", "dimensions_of_bonding": 3, "is_polar": false, "nearest_neighbours_Å": {"Co–Al": 2.42, "Al–Ge": 2.57}, "neighbours": {"Co": "9 Al (3 at 2.42 and 6 at 2.45 Å) [tricapped trigonal prism]", "Al1": "1 Co at 2.42 Å, 4 Ge at 2.81 Å and 4 Al at 2.84 Å", "Al2": "2 Co at 2.45 Å, 2 Ge at 2.57 Å and 6 Al (2 at 2.74 and 4 at 2.84 Å)", "Ge": "9 Al (3 at 2.57 and 6 at 2.81 Å)"}, "shortest_distances_of_other_pairs_Å": {"Co–Co": 3.74, "Ge–Ge": 3.74}, "lowest_mixture_of_other_formulas": [{"formula": "Co2Al9", "space_group": "P2_1/c", "share_of_atoms": 0.611, "formation_energy_eV_per_atom": -0.283, "structure_is_from": "the Materials Project"}, {"formula": "Ge", "share_of_atoms": 0.222}, {"formula": "Al", "share_of_atoms": 0.167}], "energy_above_that_mixture_meV_per_atom": 65}, "structure": {"cell": {"a": 6.615, "c": 3.74}, "sites": [["Co", "1a", 0, 0, 0], ["Al", "3f", 0.3665, 0, 0], ["Al", "3g", 0.7607, 0, 0.5], ["Ge", "2d", "1/3", "2/3", 0.5]], "relaxed_in": "r²SCAN", "before_relaxation": {"source": "a calculated one from the Alexandria database", "space_group": "P-62m", "cell": {"a": 6.7, "c": 3.735}, "sites": [["Co", "1a", 0, 0, 0], ["Al", "3f", 0.3678, 0, 0], ["Al", "3g", 0.7606, 0, 0.5], ["Ge", "2d", "1/3", "2/3", 0.5]]}}, "notes_on_the_results": {"notes": ["The relaxed crystal is itself among the listed phases, one from Alexandria.", "No lower state came from starting with parallel or opposed spins."]}, "run_times": {"relaxation_and_ground_state": ["The learned potential PET-OMat, first guess at the structure, which DFT may not use (9 atoms): 10 s on 4 vCPUs (AMD EPYC).", "r²SCAN single point, 7 runs: from 8 s (9 atoms, 270 k-points, light settings) to 18 s (18 atoms, 135 k-points, spin-polarised, light settings) on 4 vCPUs (AMD EPYC), summing to 89 s.", "r²SCAN single point, 2 runs (18 atoms, 180 k-points, spin-polarised, light settings): 14 to 15 s each on 16 vCPUs (AMD EPYC).", "r²SCAN relaxation (9 atoms, 360 k-points, 6 steps): 15 s on 4 vCPUs (AMD EPYC).", "r²SCAN relaxation (9 atoms, 832 k-points, 3 steps): 8 s on 16 vCPUs (AMD EPYC).", "r²SCAN single point with band energies (9 atoms, 396 k-points, bands at 148 k-points): 20 s on 4 vCPUs (AMD EPYC).", "Together these used 19 vCPU-minutes."]}}